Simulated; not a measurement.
{"formula": "MgNi2Si", "space_group": "Pnma", "property": "electric field gradients and quadrupole couplings", "method": {"name": "r²SCAN", "program": "our DFT code", "known_error": "In our tests on 74 crystals, 83 quadrupole couplings of various elements lay typically 10% from the measured ones, and within 25% four times in five, though small ones can be far off."}, "notes": ["The gradients are for atoms at rest. Vzz is the tensor's principal value of largest size. A coupling is the size of eQVzz/h, for the isotope's tabulated quadrupole moment Q (Stone, IAEA, INDC(NDS)-0833, 2021).", "The gradient at Ni is less sure than the known error says. In our repeats of gradients over 0.3 × 10²¹ V/m² that passed our other checks, our DFT code's and VASP's sizes differed by over a quarter at 17 of 48 sites of Ni and 12 of 44 of Ir, against 4% of all others."], "caution": "Some of these results are doubtful; see the notes after them.", "structure": {"cell": {"a": 6.626, "b": 6.368, "c": 4.959}, "sites": [["Mg", "4c", 0.0254, 0.25, 0.1315], ["Ni", "8d", 0.1716, 0.0555, 0.6029], ["Si", "4c", 0.3794, 0.25, 0.8717]], "relaxed_in": "r²SCAN", "starting_structure": "a calculated one from the Alexandria database"}, "values": {"sites": {"Mg": {"Vzz_1e21_V_per_m2": 0.58, "asymmetry": 0.83, "Vzz_axis": "along b", "isotope": "25Mg", "quadrupole_coupling_size_MHz": 2.78, "highest_NQR_line_MHz": 0.757}, "Ni": {"Vzz_1e21_V_per_m2": -2.0, "asymmetry": 0.28, "isotope": "61Ni", "quadrupole_coupling_size_MHz": 7.82, "highest_NQR_line_MHz": 3.96}, "Si": {"Vzz_1e21_V_per_m2": 2.9, "asymmetry": 0.09}}}, "ground_state": {"method": "r²SCAN", "program": "our DFT code", "energy_above_hull_meV_per_atom": 88, "magnetic_order": "none"}, "notes_on_the_results": {"notes": ["At Ni and Si, a coarser mesh of k-points may change the gradient by up to a quarter, or by 0.04 × 10²¹ V/m² where it is small.", "Where the asymmetry is near 1, Vzz's sign and axis say little.", "The remaining notes are on the crystal's structure and ground state.", "Another structure of this formula, one built by analogy with a form of CaNi₂Si, in space group P6_3/mmc, lies 5 meV per atom below the crystal."]}, "run_times": {"this_property": ["Our DFT code, r²SCAN single point with electric field gradients, 2 runs (16 atoms): 7 s (400 k-points) and 27 s (882 k-points) on 16 vCPUs."]}}